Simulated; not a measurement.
{"formula": "LaBi3Fe4O12", "space_group": "Pm", "property": "band gap and magnetic moments under pressure", "method": {"name": "r²SCAN+U (U = 2.5 eV on Fe), from cells of slightly less and more volume with the shape and atoms relaxed, at 0 K", "program": "dft", "known_error": "In our tests of r²SCAN on nine mostly stiff crystals without moments, the gap's dE/d ln V was on average 1.0 eV from the measured one and its dE/dP 7 meV per GPa, though a soft crystal's error per GPa can be many times that, and those tests say nothing of a magnet's slopes."}, "notes": ["The slopes leave out spin–orbit coupling, which can change them.", "The remaining notes are on the crystal's structure and ground state.", "In our tests on oxides, the gap in r²SCAN with a U missed measured ones by 0.5 eV on average, and was about as often too wide as too narrow.", "With spin–orbit coupling a gap in r²SCAN+U is usually too narrow, so it needn't be nearer the real one than the gap without.", "r²SCAN+U can choose the wrong magnetic order, or give one to a crystal that really has none."], "caution": "Some of these results are doubtful; see the notes after them.", "structure": {"cell": {"a": 5.462, "b": 7.84, "c": 5.645, "beta": 90.47}, "sites": [["La", "1a", 0.002, 0, 0.0025], ["Bi", "1a", 0.4848, 0, 0.5056], ["Bi", "1b", 0.497, 0.5, 0.4111], ["Bi", "1b", 0.9826, 0.5, 0.9114], ["Fe", "2c", 0.4894, 0.2508, 0.958], ["Fe", "2c", 0.9915, 0.2519, 0.4595], ["O", "1a", 0.5651, 0, 0.9354], ["O", "1a", 0.896, 0, 0.4377], ["O", "1b", 0.0846, 0.5, 0.482], ["O", "1b", 0.3946, 0.5, 0.993], ["O", "2c", 0.1894, 0.2124, 0.7561], ["O", "2c", 0.2898, 0.2017, 0.2574], ["O", "2c", 0.6885, 0.2947, 0.66], ["O", "2c", 0.7933, 0.2954, 0.1582]], "relaxed_in": "r²SCAN+U (U = 2.5 eV on Fe)", "starting_structure": "a calculated one from the Materials Project"}, "values": {"gap_slope_with_pressure_meV_per_GPa": 4.1, "gap_slope_with_log_volume_eV": -0.74, "least_direct_gap_slope_with_log_volume_eV": -0.65, "log_moment_slope_with_log_volume": 0.11, "hydrostatic_bulk_modulus_GPa": 178}, "ground_state": {"method": "r²SCAN+U", "program": "dft", "energy_above_hull_meV_per_atom": 21, "band_gap_eV": 2.37, "band_gap_with_spin_orbit_eV": 2.2, "magnetic_order": "antiferromagnetic"}, "notes_on_the_results": {"notes": ["With 2% less and more volume (steps of 0.02 in ln V), and the shape and atoms relaxed, in the same magnetic order, the pressure changes by +3.72 and −3.41 GPa, which is a bulk modulus of 178 GPa. Each 1% of volume changes a by 0.29%, b by 0.33% and c by 0.38%, and the angles too.", "The r²SCAN+U gap changes by +14 meV when squeezed and by −16 meV when stretched, so dE/d ln V is −0.74 eV and dE/dP is 4.1 meV per GPa.", "The least direct gap changes by +11 meV when squeezed and by −15 meV when stretched, so its dE/d ln V is −0.65 eV and its dE/dP is 3.7 meV per GPa.", "The integral of the spin density's size, which is 0.88 μB per atom, changes by −0.22% when squeezed and by +0.21% when stretched, so d ln m/d ln V is 0.11.", "A small strain leads to a lower energy, so the structure may be unstable, and these results are for it with its symmetry kept.", "A slope of under 1 eV in the volume is within the method's error, so even its sign is unsure."]}, "run_times": {"this_property": ["r²SCAN+U relaxation in a fixed cell, 7 runs (20 atoms, 150 k-points, spin-polarised): from 99 s (5 steps) to 2.7 min (7 steps) on 16 vCPUs (AMD EPYC), summing to 15 min.", "r²SCAN+U single point with band energies, 3 runs (20 atoms, 150 k-points, spin-polarised): from 46 s (bands at 65 k-points) to 54 s (bands at 94 k-points) on 16 vCPUs (AMD EPYC), summing to 2.5 min.", "Together these used 4.8 vCPU-hours."]}}